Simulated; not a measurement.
{"formula": "NaCeSeS", "space_group": "R3m", "property": "band gap", "method": {"name": "HSE06, without phonons or spin–orbit coupling", "program": "dft", "known_error": "We have no test on such magnets, and in our tests on 44 magnetic insulators of 3d metals HSE06 missed the measured gap by 0.7 eV on average."}, "notes": ["The least direct gap is taken within one spin.", "HSE06's band edges were sought on its k-mesh, at points where the ground state's bands lie at or near their edges, and where its own levels pointed to a narrower gap. So a place that symmetry doesn't fix is usually taken from those bands, and is only rough.", "Coordinates of k are in the reciprocal axes of the conventional cell.", "The remaining notes are on the crystal's structure and ground state.", "r²SCAN leaves the 4f electron of trivalent Ce at the Fermi level, which can make an insulator a metal. A partly filled 4f shell has several states in r²SCAN, and a calculation can end in one that is up to 0.1 eV per atom above the lowest.", "r²SCAN+rVV10 can choose the wrong magnetic order, or give one to a crystal that really has none."], "caution": "The crystal's structure or ground state is in some doubt; see the notes after the results.", "values": {"band_gap_eV": 2.93, "gap_type": "indirect, but nearly direct", "valence_top_at": "near k = (0.33, 0.32, 0.11)", "conduction_bottom_at": "zone-boundary point k = (0, 0.5, 1)", "least_direct_gap_eV": 2.94, "least_direct_gap_at": "zone-boundary point k = (0, 0.5, 1)"}, "structure": {"cell": {"a": 4.226, "c": 20.095}, "sites": [["Na", "3a", 0, 0, 0], ["Ce", "3a", 0, 0, 0.4944], ["Se", "3a", 0, 0, 0.2455], ["S", "3a", 0, 0, 0.7531]], "relaxed_in": "r²SCAN+rVV10", "starting_structure": "a calculated one from the Alexandria database"}, "ground_state": {"method": "r²SCAN+rVV10", "program": "dft", "energy_above_hull_meV_per_atom": 4, "band_gap_eV": 0.8, "magnetic_order": "ferromagnetic", "kind_of_order_is_decided_in_this_method": false}, "notes_on_the_results": {"notes": ["Both edges belong to the majority spin.", "The remaining notes are on the crystal's structure and ground state.", "The magnetic order is undecided, since the lowest states are too close to rank with confidence.", "The gap depends on the order: in r²SCAN+rVV10 and on the same k-points, another state, with opposed spins and no net moment, has a gap that is 0.11 eV wider."]}, "run_times": {"this_property": ["HSE06 single point with band energies (4 atoms, 64 k-points, bands at 3 k-points, spin-polarised): 38 s on 16 vCPUs (Intel Xeon)."]}}